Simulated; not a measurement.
{"film": "amorphous In–Ga–Zn oxide (In:Ga:Zn = 2:1:2)", "defect": "one added H", "method": "Plane-wave PAW DFT in VASP 6.6.1, with the potentials In_d, Ga_d_GW, Zn, O and H, at 450 eV, in a periodic amorphous cell of about 72 metal atoms, made self-consistent at the one k-point (¼, ¼, ¼). Each run begins with a rough one in PBEsol, which in a charged cell gives a BRMIX warning, as it starts from neutral atoms. Every run is a single point at a structure that r²SCAN relaxed in our DFT code, in a cell that a learned potential had quenched. A defect's structure is a minimum from a search about one site. It needn't be the lowest there, nor its charge the stable one. The cell has one defect for about 100 O, and a uniform background cancels any charge. Its O are matched to the perfect film's by the least movement, which also names any vacant site, and a distance from the defect is from the nearest of that site and its H. r²SCAN and LAK are meta-GGAs, and HSE06 is a screened hybrid. A quadrupole coupling, as NMR sees it, is C_Q = eQV_zz/h, where V_zz is the largest principal value in size of the electric field gradient at the nucleus, with the atoms at rest and no spin. η is that tensor's asymmetry, from 0 to 1, and near 1 the sign of C_Q means little. Q is 2.85783 for ²H, −25.58 for ¹⁷O, 772 for ¹¹⁵In, 107 for ⁷¹Ga and 122 for ⁶⁷Zn, in mb (Pyykkö, Mol. Phys. 116, 1328, 2018), the last good to 8%. The cores are frozen, so their polarisation is left out. The atoms described are any H, any hydroxyl's O, the nearest metal to any H on metal and, where electrons are trapped, the nearby metal or pair of metals whose spheres gain most s electrons in r²SCAN. Beside an H, those must also match the metals that hold the electrons in our DFT code. If that leaves no O or no metal, the most changed one is added, which is that within 4 Å whose 1s level the defect moves most, up or down. In, Ga and Zn count as bonded to O within 2.65, 2.35 and 2.5 Å, and to H within 2.45, 2.2 and 2.25, and H to O within 1.3.", "film's_making": "The film is modelled by 7 cubic, periodic and stoichiometric cells of 161 atoms, with no surface and no hydrogen of their own. A learned potential cooled each from a melt, at 10 K/ps from 1,900 to 700 K, at no pressure. 1 more of this film's cells was dropped for beginning to crystallise. r²SCAN relaxed the cells to zero pressure, though a cube keeps a shear stress of about 1 GPa, and aged them: it put a vacancy (neutral, and +2) or a proton at each O, or a hydride beside each metal atom, relaxed, undid that and relaxed again, and kept any form that was over 0.04 eV lower with no O–O or metal–metal bond. A wider search can still find lower ones. A sputtered or ALD film isn't made so, and its structure may differ.", "known_errors": "Against PySCF's r²SCAN with all electrons in 11 small molecules, the gradients at In, Ga and Zn were on average 10 to 12% too small with the usual potentials, and 2 to 4% with semicore ones, which free the next s and p shells. With either they were about 4% too small at O, and 3% too large at H. In four cells of amorphous InGaZnO₄, semicore potentials raised In's by 10%, Ga's by 9% and Zn's by 4%. No value here is corrected for that. In five defects' cells with the usual potentials, a cutoff of 600 eV or four k-points moved an element's in r²SCAN by under 1% on average. No larger cell was tried, and no second code has repeated a film.", "lab_check": "Against seven measured couplings of Zn, Ga and O in crystalline oxides and hydroxides, r²SCAN's median miss was 20%, which misses our bar of 15%, LAK's 20% and HSE06's 18%. r²SCAN's were 20 to 26% too small at three Ga, 43% at the one Zn, and up to 17% too large at three O. With semicore potentials, which we tried afterwards, its median miss was 18%. We found none at In or H, or in a film.", "series": "Quadrupole couplings: added H atoms in amorphous In–Ga–Zn oxide (In:Ga:Zn = 2:1:2)", "cell": {"name": "cell 4, site 117", "atoms_with_no_defect": "In28 Ga14 Zn28 O91", "side_Å": 12.72, "film's_density_g/cm³": 6.03}, "charge": "+1", "hydrogen_is": "a hydroxyl", "atoms_within_4_Å_of_the_defect_or_described_below,_by_their_numbers_in_this_cell,_xyz_in_Å": "H 161: 0.00 0.00 0.00; O 156: 0.54 -0.82 0.20; O 115: -0.93 0.95 -0.85; In 23: 0.89 1.17 -2.04; In 18: -2.60 -0.41 -0.36; In 4: 1.75 -0.96 1.94; Zn 69: 1.62 -1.87 -1.34; In 26: -0.81 -2.69 0.57; O 117: -2.15 -1.23 1.56; O 122: 1.92 2.32 -0.64; O 145: -2.02 -2.26 -1.21; O 78: 2.29 -0.33 -2.35; Zn 43: -1.40 2.76 -1.47; O 154: 0.27 -2.49 2.36; O 132: 0.70 -3.45 -0.69; O 114: 0.84 2.51 2.50; Zn 49: -1.00 -1.16 3.33; O 112: 3.11 -1.96 0.38; O 99: 3.23 0.62 1.76; In 0: -1.02 3.12 1.88; O 79: 0.47 -0.05 3.78; In 2: 2.56 2.55 1.30; O 75: -1.98 -0.03 -3.42", "about_this_form": ["The film doesn't go back once this defect is undone, so its changes include a lasting rearrangement."], "nuclei": [{"nucleus": "²H of atom 161", "is": "a hydroxyl's H", "neighbours_(and_how_many_O_each_metal_has)": "nearest O at 1.005 and 1.58 Å; its O has In at 2.12 Å (6 O), Zn at 2.15 Å (5 O), In at 2.34 Å (6 O)", "C_Q_MHz": {"r²SCAN": 0.178, "LAK": 0.175, "HSE06": 0.178}, "η": {"r²SCAN": 0.04, "LAK": 0.04, "HSE06": 0.04}}, {"nucleus": "¹⁷O of atom 156", "is": "a hydroxyl's O", "neighbours_(and_how_many_O_each_metal_has)": "In at 2.12 Å (6 O), Zn at 2.15 Å (5 O), In at 2.34 Å (6 O); H at 1.005 Å", "from_the_defect_Å": 1.0, "in_the_perfect_film": "Zn at 2.10 Å (6 O), In at 2.11 Å (6 O), In at 2.20 Å (5 O), In at 2.28 Å (6 O)", "moved_from_there_Å": 0.15, "in_the_perfect_film_in_r²SCAN": {"C_Q_MHz": 3.75, "η": 0.6}, "C_Q_MHz": {"r²SCAN": -3.94, "LAK": -4.12, "HSE06": -4.02}, "η": {"r²SCAN": 0.87, "LAK": 0.81, "HSE06": 0.86}}, {"nucleus": "⁶⁷Zn of atom 43", "is": "the most changed metal within 4 Å", "neighbours": "O at 1.84, 1.93, 1.97 and 2.12 Å; nearest metal In at 2.85 Å", "from_the_defect_Å": 3.42, "in_the_perfect_film": "O at 1.85, 1.96, 1.96 and 2.04 Å; nearest metal In at 2.99 Å", "moved_from_there_Å": 0.21, "in_the_perfect_film_in_r²SCAN": {"C_Q_MHz": -24.6, "η": 0.37}, "C_Q_MHz": {"r²SCAN": 27.4, "LAK": 27.9, "HSE06": 28.2}, "η": {"r²SCAN": 0.94, "LAK": 0.92, "HSE06": 0.97}}], "other_atoms_within_4_Å": {"columns": "the atom (and its neighbours), its distance from the defect in Å, C_Q in MHz in the perfect film in r²SCAN, the same here in r²SCAN, LAK and HSE06, and η here in r²SCAN", "rows": ["O 115 (In2Zn) 1.58 4.29 4.61 4.26 4.87 0.95", "In 23 (5 O) 2.51 257 207 205 216 0.83", "In 18 (5 O) 2.65 -210 -238 -235 -252 0.20", "In 4 (6 O) 2.78 337 319 315 333 0.61", "Zn 69 (5 O, was 6 O) 2.81 -26.3 -31.2 -31.9 -32.2 0.81", "In 26 (6 O) 2.87 147 175 173 184 0.55", "O 117 (In2Zn2) 2.93 3.27 3.18 2.89 3.45 0.99", "O 122 (In3) 3.08 3.59 4.10 3.65 4.45 0.95", "O 145 (In3Ga) 3.26 3.03 3.19 2.96 3.40 0.40", "O 78 (InZn3) 3.29 -3.91 -3.32 -3.05 -3.52 0.79", "O 154 (In3Zn) 3.44 1.64 1.61 1.45 1.79 0.36", "O 132 (InGaZn) 3.59 4.25 4.78 4.46 4.99 0.43", "O 114 (In2Zn) 3.64 5.87 5.80 5.40 6.07 0.45", "Zn 49 (4 O) 3.66 -24.9 -25.9 -26.2 -27.2 0.91", "O 112 (InGaZn2) 3.69 -3.88 -3.81 -3.63 -4.03 0.48", "O 99 (In2Zn2) 3.73 -1.83 -1.25 -1.12 -1.29 0.56", "In 0 (5 O) 3.78 251 226 222 240 0.95", "O 79 (InZn3) 3.81 -2.79 -2.57 -2.42 -2.63 0.56", "In 2 (5 O) 3.83 -126 -77 -75 -81 0.77", "O 75 (In2Zn) 3.95 -5.37 -5.64 -5.34 -5.97 0.90"]}, "run_times": ["r²SCAN ground state, with core levels and field gradients, in VASP, 2 runs (161 to 162 atoms): 670 to 863 s each on 16 vCPUs (AMD EPYC, Intel Xeon).", "LAK ground state, with core levels and field gradients, in VASP (162 atoms): 926 s on 16 vCPUs (AMD EPYC).", "HSE06 ground state, with core levels and field gradients, in VASP (162 atoms): 3,764 s on 16 vCPUs (AMD EPYC)."]}